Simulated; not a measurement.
{"formula": "NaMgF3", "space_group": "Pnma", "property": "relaxed structure and ground state", "method": {"name": "optB88-vdW", "program": "VASP 6.6.1", "in_general": "The crystal is relaxed with density functional theory in VASP, a plane-wave PAW code, using optB88-vdW, a nonlocal van der Waals functional, with spin. DFT starts from a learned potential's guess (PET-MAD or PET-OMat) where that lies near the starting structure, and from the starting structure too where the guess goes far. A few collinear magnetic orders are tried wherever a moment survives, and the relaxation keeps the starting symmetry unless such an order lowers it. All this is at 0 K, for perfectly ordered crystals, without zero-point energy, spin–orbit coupling or a Hubbard U. VASP gives the energies, forces and stresses, and our own optimiser moves the atoms and the cell, with the stress corrected for the finite cutoff."}, "values": {"volume_Å3_per_atom": 11.38, "density_g_per_cm3": 3.04, "formation_energy_eV_per_atom": -3.479, "band_gap_eV": 7.05, "least_direct_gap_eV": 7.05, "magnetic_order": "none"}, "structure": {"cell": {"a": 5.524, "b": 7.685, "c": 5.361}, "sites": [["Na", "4c", 0.0508, 0.25, 0.4866], ["Mg", "4a", 0, 0, 0], ["F", "4c", 0.4686, 0.25, 0.5958], ["F", "8d", 0.2038, 0.5501, 0.7007]], "relaxed_in": "optB88-vdW", "starting_structure": "a measured one from the Crystallography Open Database", "before_relaxation": {"space_group": "Pnma", "cell": {"a": 5.489, "b": 7.669, "c": 5.362}, "sites": [["Na", "4c", 0.044, 0.25, 0.4906], ["Mg", "4a", 0, 0, 0], ["F", "4c", 0.4727, 0.25, 0.5863], ["F", "8d", 0.2041, 0.547, 0.703]]}}, "measured": ["Measured at 300 K: a = 5.489 Å, b = 7.669 Å and c = 5.362 Å (Mitchell et al., Physics and Chemistry of Minerals, 2007; COD 9010943). The relaxed volume is 0.8% larger. In the measured cell, the relaxed fractional coordinates put every atom within 0.06 Å of its measured place."], "notes_on_the_results": {"notes": ["Relaxed NaMgF₃: space group Pnma, 20 atoms in the primitive cell, 11.38 Å³ per atom, 3.04 g/cm³", "Neighbours: Na has 8 F at 2.28 to 2.71 Å [1 more F at 3.16 Å]. Mg has 6 F at 2.00 Å [MgF₆ octahedron]. F1 has 2 Mg at 2.00 Å (148° apart) and 2 Na at 2.28 and 2.38 Å. F2 has 2 Mg at 2.00 Å (149° apart) and 3 Na (1 at 2.31, 1 at 2.56 and 1 at 2.71 Å). The shortest Na–Mg distance is 3.14 Å, Na–Na 3.75 Å and Mg–Mg 3.84 Å.", "Formation energy: −3.479 eV per atom, from bcc Na (space group Im-3m), hcp Mg (space group P6_3/mmc) and F₂ molecules.", "Magnetism: no moments survive from a start with parallel spins.", "Band gap (optB88-vdW): 7.05 eV, direct, at Γ. The valence bands are as high at a point near k = (0.03, 0.29, 0.03), to within 0.01 eV. Here k is in the reciprocal axes of the conventional cell."]}, "run_times": {"this_calculation": ["The learned potential PET-MAD, first guess at the structure, which DFT may not use (20 atoms): 10 s on 4 vCPUs (AMD EPYC).", "VASP, optB88-vdW single point, 2 runs (20 atoms): 46 s (24 k-points, spin-polarised, light settings) and 90 s (96 k-points) on 32 vCPUs (AMD EPYC).", "The learned potential PET-OMat, finite-difference Hessian to precondition DFT's relaxation (20 atoms): 15 s on 4 vCPUs (AMD EPYC).", "VASP, optB88-vdW relaxation (20 atoms, 24 k-points, 3 steps): 96 s on 32 vCPUs (AMD EPYC).", "VASP, optB88-vdW single point with band energies (20 atoms, 36 k-points, bands at 84 k-points): 2.5 min on 32 vCPUs (AMD EPYC).", "Together these used 3.4 vCPU-hours."]}}